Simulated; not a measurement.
{"formula": "CuRhO2", "space_group": "R-3m", "property": "spin–orbit splittings at the band edges", "method": {"name": "r²SCAN with spin–orbit coupling", "program": "dft", "known_error": "In our tests on 11 semiconductors with no atom heavier than tellurium, r²SCAN's split-off energies were typically 5% under the measured ones (in Carrier and Wei, arXiv:cond-mat/0403409), while its gaps are usually too narrow, and its spin splittings have had only one test against measurement (Sakano et al., arXiv:1205.3005)."}, "notes": ["The bands, and so the gap, were made self-consistent with spin–orbit coupling, with no atom moved.", "The crystal has an inversion, which with time reversal keeps every level twofold, so no band's spins are split.", "Coordinates of k are in the reciprocal axes of the conventional cell.", "The remaining notes are on the crystal's structure and ground state.", "r²SCAN puts Cu's and Ag's filled d levels too high, so such a compound's gap is typically 0.8 to 1.5 eV too narrow, and can close."], "values": {"r²SCAN_gap_without_the_coupling_eV": 0.99, "r²SCAN_gap_with_the_coupling_eV": 1.0, "valence_top_at": "near k = (0.27, 0.36, 1)", "conduction_bottom_at": "near k = (0, 0.33, 0.95)", "valence_spin_splitting_meV": 0, "valence_spin_splitting_coefficient_α_eV_Å": 0, "conduction_spin_splitting_meV": 0, "conduction_spin_splitting_coefficient_α_eV_Å": 0}, "measured": ["Measured: band gap 1.9 eV (3-layer polytype, powder, absorption edge in diffuse reflectance).", "Measured: optical gap 1.9 eV (roughly, at an unstated temperature, by diffuse reflectance, on a powder)."], "structure": {"cell": {"a": 3.085, "c": 17.023}, "sites": [["Cu", "3a", 0, 0, 0], ["Rh", "3b", 0, 0, 0.5], ["O", "6c", 0, 0, 0.1072]], "relaxed_in": "r²SCAN", "starting_structure": "a measured one from the Crystallography Open Database"}, "ground_state": {"method": "r²SCAN", "program": "dft", "energy_above_hull_meV_per_atom": 0, "magnetic_order": "none"}, "notes_on_the_results": {"notes": ["Without the coupling, neither edge is a threefold level that lies clear of the other bands, so no split-off energy is given."]}, "run_times": {"this_property": ["r²SCAN+SOC single point with band energies (4 atoms, 256 k-points, with a search for the band edges): 21 s on 4 vCPUs (AMD EPYC)."]}}